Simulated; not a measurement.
{"formula": "MnRuRhSi", "space_group": "F-43m", "property": "orbital make-up of the electronic states", "method": {"name": "r²SCAN, with Löwdin's projections of the states", "program": "our DFT code", "known_error": "In our tests on 61 crystals, our DFT code and VASP agreed within 0.05 eV on a centre and 1 point on a share nine times in ten, but another choice of orbitals often changes a share by 10 to 60% of itself, and typically moves a centre by 0.1 eV, or by 0.3 for an early metal's d and 0.7 for a metal's p."}, "notes": ["Our DFT code projects the states on free atoms' orbitals, made orthogonal by Löwdin's method, and our own script averages over energy, so counts and shares are approximate.", "A shell's centre is the mean energy of the middle 80% of its filled states, over all its element's atoms, and its marks are the means around their 10% and 90% points. Its count includes its share of the bonds, so a formally empty shell has one too.", "Energies are from the Fermi level, and states are counted down to −12 eV, or −17 for Si 3p. A shell may have gaps between its marks, so its centre is a mean and needn't be a level. Weight in a distant band can pull a mark far out, and the centre too.", "Densities of states are of both spins, and are converged to about 5%, except beside narrow peaks and in dips. Those at the Fermi level are averaged over about 0.1 eV, so beside a steep edge they take in its tail.", "The rest of the states lies in shells that aren't named, such as most elements' outer s, or in no orbital, as between the atoms. Most metals' empty p shells aren't projected on, so their neighbours' counts and shares take in part of that weight.", "The remaining notes are on the crystal's structure and ground state.", "r²SCAN can give a metal moments that are too large, or that the real one lacks, and can choose the wrong order."], "caution": "The crystal's structure or ground state is in some doubt; see the notes after the results.", "structure": {"cell": {"a": 5.918}, "sites": [["Mn", "4a", 0, 0, 0], ["Ru", "4c", 0.25, 0.25, 0.25], ["Rh", "4d", 0.75, 0.75, 0.75], ["Si", "4b", 0.5, 0.5, 0.5]], "relaxed_in": "r²SCAN", "starting_structure": "a calculated one from the Alexandria database"}, "values": {"filled_shells": {"Mn 3d": {"electrons_per_atom": 5.6, "centre_eV": -2.96, "lower_mark_eV": -5.3, "upper_mark_eV": -1.0}, "Ru 4d": {"electrons_per_atom": 7.6, "centre_eV": -2.91, "lower_mark_eV": -5.7, "upper_mark_eV": -0.9}, "Rh 4d": {"electrons_per_atom": 8.4, "centre_eV": -3.48, "lower_mark_eV": -5.8, "upper_mark_eV": -1.3}, "Si 3p": {"electrons_per_atom": 2.8, "centre_eV": -4.85, "lower_mark_eV": -6.7, "upper_mark_eV": -1.9}}, "states_at_the_fermi_level_per_eV_per_atom": 0.34, "mean_states_per_eV_per_atom_in_ranges_from_the_fermi_level": {"−1.5 to 0 eV": 0.55, "−0.3 to 0 eV": 0.38, "0 to 0.3 eV": 0.29, "0 to 1.5 eV": 0.48}, "shares_at_the_fermi_level_percent": {"Ru 4d": 40, "Mn 3d": 26, "Rh 4d": 19, "Si 3p": 7, "the rest": 8}, "states_at_the_fermi_level_per_eV_per_atom_of_its_element": {"Mn 3d": 0.36, "Ru 4d": 0.55, "Rh 4d": 0.26, "Si 3p": 0.095}}, "ground_state": {"method": "r²SCAN", "program": "our DFT code", "energy_above_hull_meV_per_atom": 15, "magnetic_order": "antiferromagnetic"}, "notes_on_the_results": {"notes": ["Within 1.5 eV of the Fermi level the density of states, per eV and atom and averaged over about 0.1 eV, is highest (0.94) at the lower end of that range. Within 1.5 eV of the Fermi level it is lowest (0.28) at +0.25 eV.", "The remaining notes are on the crystal's structure and ground state.", "In its magnetic order, a distortion strains the crystal by up to 0.3% and shifts atoms by up to 0.04 Å, which is averaged out in the structure that is given."]}, "run_times": {"this_property": ["Our DFT code, r²SCAN single point with density of states (16 atoms, 10×10×10 k-mesh, 18×18×18 k-mesh for the density of states, spin-polarised): 3.9 min on 16 vCPUs (AMD EPYC)."]}}